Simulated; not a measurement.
{"formula": "C15H15NO4S", "space_group": "P-1", "property": "electric field gradients and quadrupole couplings", "method": {"name": "r²SCAN+rVV10", "program": "dft", "known_error": "In our tests on 74 crystals, 83 quadrupole couplings of various elements lay typically 10% from the measured ones, and within 25% four times in five, though small ones can be far off."}, "notes": ["The gradients are for atoms at rest. Vzz is the tensor's principal value of largest size. A coupling is the size of eQVzz/h, for the isotope's tabulated quadrupole moment Q (Stone, IAEA, INDC(NDS)-0833, 2021). A site's number counts its element's sites in the structure's order.", "Our tests had no ²H, and no ¹⁴N in a molecule. Where water or a CH₃, NH₃ or NH₄ group turns, a measured coupling is an average, and can be far smaller.", "The remaining notes are on the crystal's structure and ground state.", "In a crystal of molecules, the gap in r²SCAN+rVV10 was typically 35 to 45% narrower than by G₀W₀ in our tests."], "caution": "Some of these results are doubtful; see the notes after them.", "structure": {"cell": {"a": 9.132, "b": 9.354, "c": 9.623, "alpha": 71.3, "beta": 63, "gamma": 86.92}, "sites": [["C", "2i", 0.0094, 0.2056, 0.4858], ["C", "2i", 0.0083, 0.3847, 0.2415], ["C", "2i", 0.0397, 0.7589, 0.6379], ["C", "2i", 0.1105, 0.3119, 0.4857], ["C", "2i", 0.1096, 0.4895, 0.2426], ["C", "2i", 0.1469, 0.2689, 0.6284], ["C", "2i", 0.1629, 0.4547, 0.3624], ["C", "2i", 0.1943, 0.8355, 0.7506], ["C", "2i", 0.2816, 0.0439, 0.9643], ["C", "2i", 0.3315, 0.8998, 1.002], ["C", "2i", 0.3808, 0.152, 0.8124], ["C", "2i", 0.427, 0.0271, 0.2637], ["C", "2i", 0.476, 0.8617, 0.889], ["C", "2i", 0.4728, 0.8819, 0.3024], ["C", "2i", 0.4737, 0.2953, 0.0728], ["H", "2i", 0.031, 0.5845, 0.8533], ["H", "2i", 0.0303, 0.9044, 0.4179], ["H", "2i", 0.0923, 0.8089, 0.8757], ["H", "2i", 0.1447, 0.6008, 0.1485], ["H", "2i", 0.167, 0.0708, 0.0513], ["H", "2i", 0.2378, 0.54, 0.3634], ["H", "2i", 0.2697, 0.7404, 0.7426], ["H", "2i", 0.2695, 0.9376, 0.72], ["H", "2i", 0.2549, 0.8167, 0.1218], ["H", "2i", 0.3135, 0.0541, 0.3528], ["H", "2i", 0.3611, 0.4285, 0.4976], ["H", "2i", 0.3408, 0.2931, 0.1137], ["H", "2i", 0.3958, 0.7962, 0.4201], ["H", "2i", 0.4617, 0.6409, 0.0591], ["H", "2i", 0.4981, 0.6416, 0.8625], ["O", "2i", 0.0669, 0.1657, 0.7571], ["O", "2i", 0.135, 0.8698, 0.6307], ["O", "2i", 0.1778, 0.3483, 0.9037], ["O", "2i", 0.4652, 0.445, 0.6872], ["N", "2i", 0.278, 0.3551, 0.6091], ["S", "2i", 0.322, 0.3352, 0.7633]], "relaxed_in": "r²SCAN+rVV10", "starting_structure": "a measured one from the Crystallography Open Database"}, "values": {"sites": {"C1": {"Vzz_1e21_V_per_m2": 2.52, "asymmetry": 0.12}, "C2": {"Vzz_1e21_V_per_m2": 2.64, "asymmetry": 0.23}, "C3": {"Vzz_1e21_V_per_m2": -3.51, "asymmetry": 0.06}, "C4": {"Vzz_1e21_V_per_m2": 2.01, "asymmetry": 0.76}, "C5": {"Vzz_1e21_V_per_m2": 2.95, "asymmetry": 0.08}, "C6": {"Vzz_1e21_V_per_m2": 3.38, "asymmetry": 0.86}, "C7": {"Vzz_1e21_V_per_m2": 2.42, "asymmetry": 0.21}, "C8": {"Vzz_1e21_V_per_m2": 4.67, "asymmetry": 0.12}, "C9": {"Vzz_1e21_V_per_m2": 3.42, "asymmetry": 0.24}, "C10": {"Vzz_1e21_V_per_m2": 2.73, "asymmetry": 0.09}, "C11": {"Vzz_1e21_V_per_m2": -2.15, "asymmetry": 0.45}, "C12": {"Vzz_1e21_V_per_m2": 2.81, "asymmetry": 0.02}, "C13": {"Vzz_1e21_V_per_m2": 3.61, "asymmetry": 0.17}, "C14": {"Vzz_1e21_V_per_m2": 2.97, "asymmetry": 0.22}, "C15": {"Vzz_1e21_V_per_m2": 0.77, "asymmetry": 0.53}, "H1": {"Vzz_1e21_V_per_m2": 2.93, "asymmetry": 0.09, "isotope": "2H", "quadrupole_coupling_size_MHz": 0.202, "highest_NQR_line_MHz": 0.156}, "H2": {"Vzz_1e21_V_per_m2": 2.86, "asymmetry": 0.06, "isotope": "2H", "quadrupole_coupling_size_MHz": 0.198, "highest_NQR_line_MHz": 0.151}, "H3": {"Vzz_1e21_V_per_m2": 2.65, "asymmetry": 0.09, "isotope": "2H", "quadrupole_coupling_size_MHz": 0.183, "highest_NQR_line_MHz": 0.141}, "H4": {"Vzz_1e21_V_per_m2": 2.88, "asymmetry": 0.07, "isotope": "2H", "quadrupole_coupling_size_MHz": 0.199, "highest_NQR_line_MHz": 0.153}, "H5": {"Vzz_1e21_V_per_m2": 2.87, "asymmetry": 0.05, "isotope": "2H", "quadrupole_coupling_size_MHz": 0.198, "highest_NQR_line_MHz": 0.151}, "H6": {"Vzz_1e21_V_per_m2": 2.88, "asymmetry": 0.1, "isotope": "2H", "quadrupole_coupling_size_MHz": 0.199, "highest_NQR_line_MHz": 0.154}, "H7": {"Vzz_1e21_V_per_m2": 2.66, "asymmetry": 0.09, "isotope": "2H", "quadrupole_coupling_size_MHz": 0.184, "highest_NQR_line_MHz": 0.142}, "H8": {"Vzz_1e21_V_per_m2": 2.81, "asymmetry": 0.1, "isotope": "2H", "quadrupole_coupling_size_MHz": 0.194, "highest_NQR_line_MHz": 0.15}, "H9": {"Vzz_1e21_V_per_m2": 2.88, "asymmetry": 0.06, "isotope": "2H", "quadrupole_coupling_size_MHz": 0.199, "highest_NQR_line_MHz": 0.152}, "H10": {"Vzz_1e21_V_per_m2": 2.82, "asymmetry": 0.05, "isotope": "2H", "quadrupole_coupling_size_MHz": 0.195, "highest_NQR_line_MHz": 0.149}, "H11": {"Vzz_1e21_V_per_m2": 3.11, "asymmetry": 0.2, "isotope": "2H", "quadrupole_coupling_size_MHz": 0.215, "highest_NQR_line_MHz": 0.172}, "H12": {"Vzz_1e21_V_per_m2": 2.77, "asymmetry": 0.03, "isotope": "2H", "quadrupole_coupling_size_MHz": 0.191, "highest_NQR_line_MHz": 0.145}, "H13": {"Vzz_1e21_V_per_m2": 2.88, "asymmetry": 0.06, "isotope": "2H", "quadrupole_coupling_size_MHz": 0.199, "highest_NQR_line_MHz": 0.152}, "H14": {"Vzz_1e21_V_per_m2": 2.8, "asymmetry": 0.04, "isotope": "2H", "quadrupole_coupling_size_MHz": 0.194, "highest_NQR_line_MHz": 0.147}, "H15": {"Vzz_1e21_V_per_m2": 2.75, "asymmetry": 0.03, "isotope": "2H", "quadrupole_coupling_size_MHz": 0.19, "highest_NQR_line_MHz": 0.144}, "O1": {"Vzz_1e21_V_per_m2": -15.9, "asymmetry": 0.03, "isotope": "17O", "quadrupole_coupling_size_MHz": 9.81, "highest_NQR_line_MHz": 2.94}, "O2": {"Vzz_1e21_V_per_m2": 17.4, "asymmetry": 0.69, "isotope": "17O", "quadrupole_coupling_size_MHz": 10.7, "highest_NQR_line_MHz": 2.99}, "O3": {"Vzz_1e21_V_per_m2": 11.4, "asymmetry": 0.17, "isotope": "17O", "quadrupole_coupling_size_MHz": 7.06, "highest_NQR_line_MHz": 2.1}, "O4": {"Vzz_1e21_V_per_m2": 12.6, "asymmetry": 0.11, "isotope": "17O", "quadrupole_coupling_size_MHz": 7.77, "highest_NQR_line_MHz": 2.33}, "N": {"Vzz_1e21_V_per_m2": -8.52, "asymmetry": 0.43, "Vzz_axis": "at 88° to the line to its nearest atom, an H", "isotope": "14N", "quadrupole_coupling_size_MHz": 4.21, "highest_NQR_line_MHz": 3.61}, "S": {"Vzz_1e21_V_per_m2": 5.96, "asymmetry": 0.35, "isotope": "33S", "quadrupole_coupling_size_MHz": 10.0, "highest_NQR_line_MHz": 5.11}}}, "ground_state": {"method": "r²SCAN+rVV10", "program": "dft", "energy_above_hull_meV_per_atom": 217, "magnetic_order": "none"}, "notes_on_the_results": {"notes": ["By Löwdin's projections, N's p orbital along the axis of Vzz holds 1.69 electrons, and the two across it 1.27 each on average. These counts move charge from anions to cations, so they compare only between sites with like neighbours, and to about 0.03 electron. In our tests such counts followed large changes of a gradient, but not always those of about 10%.", "Where the asymmetry is near 1, Vzz's sign and axis say little.", "The remaining notes are on the crystal's structure and ground state.", "Its volume ends 7% smaller than in the measured structure from which it began. The calculation leaves out thermal and zero-point expansion."]}, "run_times": {"this_property": ["r²SCAN+rVV10 single point with electric field gradients (72 atoms, 4×4×4 k-mesh): 24 s on 16 vCPUs (AMD EPYC).", "r²SCAN+rVV10 single point (72 atoms, 4×4×4 k-mesh): 57 s on 16 vCPUs (Intel Xeon).", "Together these used 22 vCPU-minutes."]}}